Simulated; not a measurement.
{"material": "Si₀.₈₇₅Ge₀.₀₃₁₂₅Sn₀.₀₉₃₇₅/Si₀.₃₇₅Ge₀.₆₂₅ on Si(110)", "family": "junctions of silicon, germanium and tin", "design": {"substrate": "Si", "face": "110", "first": "Si0.875Ge0.03125Sn0.09375", "second": "Si0.375Ge0.625"}, "junction": "Si₀.₈₇₅Ge₀.₀₃₁₂₅Sn₀.₀₉₃₇₅/Si₀.₃₇₅Ge₀.₆₂₅ on Si(110)", "substrate": "Si", "face": "110", "method": "VASP. Each layer is strained to the substrate's lattice and relaxed in r²SCAN+rVV10. Its band edges are HSE06's, plus the shift that spin–orbit coupling gives the valence edge in r²SCAN. A superlattice of the two, relaxed in r²SCAN, lines them up. An alloy's conduction edge is the centre of its lowest unfolded valley. Its valence edge comes from the centre of its cell's three top levels, split again by the standard three-band formula, with its parents' calculated splitting under this strain and the cell's own strength of spin–orbit coupling.", "check_against_measurements": {"summary": "Against 19 measured junctions on (001), the barrier for holes missed by 0.10 eV on average, which passed narrowly. Most were measured by only one laboratory each, 17 have pure silicon as one side, and only three differ in tin, by up to 10%. The four barriers for electrons all join silicon to alloys with at most 35% germanium, so those in germanium-rich or tin alloys are unchecked, as are junctions of germanium with its tin alloys, the (110) face and the gaps.", "properties": {"barrier for holes": {"bar": "met", "least_change_taken_as_resolved": "0.2 eV"}, "barrier for electrons": {"bar": "missed, with only four measured junctions against the six needed, though those were 0.05 eV off on average", "least_change_taken_as_resolved": "0.2 eV"}}}, "limits": "The atoms are at rest and the interfaces abrupt. Each layer is taken as coherent and uniform, whether or not it could be grown so. This method's gaps are mostly too small, by up to about 0.3 eV in cubic III–V compounds, 0.5 in cubic II–VI ones and 0.9 in ZnO, so it can close a narrow gap that is really open. Against the centre of the top levels in cells of 256 atoms, in r²SCAN without spin–orbit coupling, an alloy's valence edge was mostly within 0.04 eV, but up to 0.12 too low in alloys of very unlike anions, whose highest, partly localised level lay up to 0.18 above it. The small cell also mixes the valleys, so the conduction edge can lie 0.3 eV above the cell's lowest level, and is then uncertain by about 0.1.", "definition": "A barrier is the step in energy that a carrier meets in passing from the first layer into the second, as the mean of the superlattice's two interfaces. For electrons it is the second layer's conduction edge less the first's, and for holes the first layer's valence edge less the second's.", "barriers_eV": {"HSE06": {"electrons": 0.264, "holes": -0.205}, "HSE06 with spin–orbit coupling": {"electrons": 0.264, "holes": -0.216}}, "alignment_as_calculated": "of type II, with electrons in the first layer and holes in the second, whose edges lie 0.31 eV apart", "first_layer": {"material": "Si0.875Ge0.03125Sn0.09375", "cell": "one special quasirandom structure of 32 atoms", "unstrained_a_by_Vegards_law_A": 5.542, "mean_strain_in_plane_percent": -1.98, "strain_along_growth_axis_percent": 1.03, "mean_tensile_stress_in_plane_GPa": -3.9, "mean_bond_lengths_A": {"Si–Ge": 2.385, "Si–Si": 2.346, "Si–Sn": 2.508, "Sn–Sn": 2.665}, "band_gap_eV": {"HSE06": 0.567, "HSE06 with spin–orbit coupling": 0.527}, "HSE06_valleys_above_conduction_edge_eV": {"X": [0.34, 0.38, 0.0], "Δ": [0.28, 0.28, 0.01], "L": [1.34, 1.31, 0.98, 0.98], "Γ": [2.04]}, "splitting_of_top_two_valence_bands_from_its_parents_under_this_strain_eV": 0.104, "small_cells_own_highest_level_above_the_valence_edge_eV": 0.075, "structure_before_relaxing": {"cell_A": [[7.682, 0.0, 0.0], [0.0, 10.864, 0.0], [0.0, 0.0, 7.932]], "symbols": ["Si", "Si", "Si", "Si", "Ge", "Si", "Si", "Si", "Si", "Si", "Si", "Si", "Sn", "Si", "Si", "Si", "Si", "Si", "Si", "Si", "Si", "Si", "Si", "Si", "Si", "Si", "Si", "Si", "Si", "Sn", "Sn", "Si"], "positions_A": [[0.0, 0.0, 0.992], [0.0, 1.358, 2.975], [1.92, 2.716, 2.975], [1.92, 4.074, 0.992], [0.0, 0.0, 4.958], [0.0, 1.358, 6.941], [1.92, 2.716, 6.941], [1.92, 4.074, 4.958], [0.0, 5.432, 0.992], [0.0, 6.79, 2.975], [1.92, 8.148, 2.975], [1.92, 9.506, 0.992], [0.0, 5.432, 4.958], [0.0, 6.79, 6.941], [1.92, 8.148, 6.941], [1.92, 9.506, 4.958], [3.841, 0.0, 0.992], [3.841, 1.358, 2.975], [5.762, 2.716, 2.975], [5.762, 4.074, 0.992], [3.841, 0.0, 4.958], [3.841, 1.358, 6.941], [5.762, 2.716, 6.941], [5.762, 4.074, 4.958], [3.841, 5.432, 0.992], [3.841, 6.79, 2.975], [5.762, 8.148, 2.975], [5.762, 9.506, 0.992], [3.841, 5.432, 4.958], [3.841, 6.79, 6.941], [5.762, 8.148, 6.941], [5.762, 9.506, 4.958]]}, "structure_after_relaxing": {"cell_A": [[7.682, 0.0, 0.0], [0.0, 10.864, 0.0], [0.0, 0.0, 7.918]], "symbols": ["Si", "Si", "Si", "Si", "Ge", "Si", "Si", "Si", "Si", "Si", "Si", "Si", "Sn", "Si", "Si", "Si", "Si", "Si", "Si", "Si", "Si", "Si", "Si", "Si", "Si", "Si", "Si", "Si", "Si", "Sn", "Sn", "Si"], "positions_A": [[0.016, 0.059, 1.021], [0.018, 1.384, 2.939], [1.917, 2.682, 2.951], [1.914, 4.016, 1.03], [0.014, 0.064, 4.91], [-0.003, 1.368, 6.95], [1.942, 2.699, 6.952], [2.004, 3.912, 4.918], [0.025, 5.419, 1.021], [-0.0, 6.883, 2.854], [1.939, 8.181, 2.948], [1.926, 9.55, 1.012], [0.017, 5.444, 4.939], [0.119, 6.791, 7.065], [1.855, 8.279, 6.955], [1.921, 9.501, 4.932], [3.817, 0.052, 1.011], [3.817, 1.352, 2.953], [5.763, 2.673, 2.947], [5.781, 4.039, 1.011], [3.816, 0.036, 4.927], [3.841, 1.321, 6.945], [5.739, 2.703, 6.949], [5.683, 3.933, 4.927], [3.835, 5.319, 1.125], [3.836, 6.771, 2.958], [5.737, 8.181, 2.943], [5.748, 9.649, 1.13], [3.831, 5.302, 4.796], [3.739, 6.643, 6.916], [5.833, 8.291, 6.95], [5.746, 9.595, 4.809]]}}, "second_layer": {"material": "Si0.375Ge0.625", "cell": "one special quasirandom structure of 32 atoms", "unstrained_a_by_Vegards_law_A": 5.568, "mean_strain_in_plane_percent": -2.44, "strain_along_growth_axis_percent": 1.05, "mean_tensile_stress_in_plane_GPa": -4.8, "mean_bond_lengths_A": {"Ge–Ge": 2.409, "Si–Ge": 2.371, "Si–Si": 2.337}, "band_gap_eV": {"HSE06": 0.626, "HSE06 with spin–orbit coupling": 0.575}, "HSE06_valleys_above_conduction_edge_eV": {"Δ": [0.3, 0.29, 0.0], "X": [0.41, 0.4, 0.01], "L": [0.9, 0.89, 0.45, 0.46], "Γ": [1.55]}, "splitting_of_top_two_valence_bands_from_its_parents_under_this_strain_eV": 0.117, "small_cells_own_highest_level_above_the_valence_edge_eV": -0.002, "structure_before_relaxing": {"cell_A": [[7.682, 0.0, 0.0], [0.0, 10.864, 0.0], [0.0, 0.0, 7.992]], "symbols": ["Si", "Ge", "Ge", "Ge", "Si", "Si", "Si", "Ge", "Ge", "Ge", "Si", "Ge", "Ge", "Ge", "Ge", "Si", "Si", "Ge", "Si", "Ge", "Si", "Ge", "Ge", "Si", "Ge", "Ge", "Ge", "Ge", "Ge", "Si", "Ge", "Si"], "positions_A": [[0.0, 0.0, 0.999], [0.0, 1.358, 2.997], [1.92, 2.716, 2.997], [1.92, 4.074, 0.999], [0.0, 0.0, 4.995], [0.0, 1.358, 6.993], [1.92, 2.716, 6.993], [1.92, 4.074, 4.995], [0.0, 5.432, 0.999], [0.0, 6.79, 2.997], [1.92, 8.148, 2.997], [1.92, 9.506, 0.999], [0.0, 5.432, 4.995], [0.0, 6.79, 6.993], [1.92, 8.148, 6.993], [1.92, 9.506, 4.995], [3.841, 0.0, 0.999], [3.841, 1.358, 2.997], [5.762, 2.716, 2.997], [5.762, 4.074, 0.999], [3.841, 0.0, 4.995], [3.841, 1.358, 6.993], [5.762, 2.716, 6.993], [5.762, 4.074, 4.995], [3.841, 5.432, 0.999], [3.841, 6.79, 2.997], [5.762, 8.148, 2.997], [5.762, 9.506, 0.999], [3.841, 5.432, 4.995], [3.841, 6.79, 6.993], [5.762, 8.148, 6.993], [5.762, 9.506, 4.995]]}, "structure_after_relaxing": {"cell_A": [[7.682, 0.0, 0.0], [0.0, 10.864, 0.0], [0.0, 0.0, 7.957]], "symbols": ["Si", "Ge", "Ge", "Ge", "Si", "Si", "Si", "Ge", "Ge", "Ge", "Si", "Ge", "Ge", "Ge", "Ge", "Si", "Si", "Ge", "Si", "Ge", "Si", "Ge", "Ge", "Si", "Ge", "Ge", "Ge", "Ge", "Ge", "Si", "Ge", "Si"], "positions_A": [[0.002, 0.038, 0.971], [-0.029, 1.318, 2.993], [1.925, 2.708, 2.986], [1.921, 4.029, 0.959], [0.005, -0.005, 4.997], [0.022, 1.313, 6.953], [1.897, 2.677, 6.959], [1.922, 4.025, 5.008], [0.002, 5.452, 1.0], [0.026, 6.81, 2.997], [1.918, 8.205, 3.013], [1.92, 9.518, 1.017], [-0.022, 5.416, 4.969], [-0.007, 6.787, 6.951], [1.946, 8.179, 6.932], [1.92, 9.52, 4.952], [3.841, 0.022, 0.998], [3.871, 1.315, 2.994], [5.757, 2.725, 3.012], [5.759, 4.033, 1.018], [3.837, -0.021, 4.97], [3.817, 1.309, 6.953], [5.786, 2.702, 6.933], [5.758, 4.034, 4.952], [3.838, 5.47, 0.968], [3.815, 6.809, 2.995], [5.765, 8.213, 3.01], [5.763, 9.54, 0.983], [3.863, 5.435, 4.999], [3.848, 6.79, 6.95], [5.735, 8.186, 6.934], [5.763, 9.542, 4.984]]}}, "superlattice_before_relaxing": {"cell_A": [[7.682, 0.0, 0.0], [0.0, 10.864, 0.0], [0.0, 0.0, 31.75]], "symbols": ["Si", "Si", "Si", "Si", "Ge", "Si", "Si", "Si", "Si", "Si", "Si", "Si", "Sn", "Si", "Si", "Si", "Si", "Si", "Si", "Si", "Si", "Si", "Si", "Si", "Si", "Si", "Si", "Si", "Si", "Sn", "Sn", "Si", "Si", "Si", "Si", "Si", "Ge", "Si", "Si", "Si", "Si", "Si", "Si", "Si", "Sn", "Si", "Si", "Si", "Si", "Si", "Si", "Si", "Si", "Si", "Si", "Si", "Si", "Si", "Si", "Si", "Si", "Sn", "Sn", "Si", "Si", "Ge", "Ge", "Ge", "Si", "Si", "Si", "Ge", "Ge", "Ge", "Si", "Ge", "Ge", "Ge", "Ge", "Si", "Si", "Ge", "Si", "Ge", "Si", "Ge", "Ge", "Si", "Ge", "Ge", "Ge", "Ge", "Ge", "Si", "Ge", "Si", "Si", "Ge", "Ge", "Ge", "Si", "Si", "Si", "Ge", "Ge", "Ge", "Si", "Ge", "Ge", "Ge", "Ge", "Si", "Si", "Ge", "Si", "Ge", "Si", "Ge", "Ge", "Si", "Ge", "Ge", "Ge", "Ge", "Ge", "Si", "Ge", "Si"], "positions_A": [[0.016, 0.059, 1.021], [0.018, 1.384, 2.939], [1.917, 2.682, 2.951], [1.914, 4.016, 1.03], [0.014, 0.064, 4.91], [7.679, 1.368, 6.95], [1.942, 2.699, 6.952], [2.004, 3.912, 4.918], [0.025, 5.419, 1.021], [7.682, 6.883, 2.854], [1.939, 8.181, 2.948], [1.926, 9.55, 1.012], [0.017, 5.444, 4.939], [0.119, 6.791, 7.065], [1.855, 8.279, 6.955], [1.921, 9.501, 4.932], [3.817, 0.052, 1.011], [3.817, 1.352, 2.953], [5.763, 2.673, 2.947], [5.781, 4.039, 1.011], [3.816, 0.036, 4.927], [3.841, 1.321, 6.945], [5.739, 2.703, 6.949], [5.683, 3.933, 4.927], [3.835, 5.319, 1.125], [3.836, 6.771, 2.958], [5.737, 8.181, 2.943], [5.748, 9.649, 1.13], [3.831, 5.302, 4.796], [3.739, 6.643, 6.916], [5.833, 8.291, 6.95], [5.746, 9.595, 4.809], [0.016, 0.059, 8.939], [0.018, 1.384, 10.858], [1.917, 2.682, 10.87], [1.914, 4.016, 8.949], [0.014, 0.064, 12.828], [7.679, 1.368, 14.869], [1.942, 2.699, 14.87], [2.004, 3.912, 12.836], [0.025, 5.419, 8.94], [7.682, 6.883, 10.773], [1.939, 8.181, 10.867], [1.926, 9.55, 8.93], [0.017, 5.444, 12.858], [0.119, 6.791, 14.984], [1.855, 8.279, 14.873], [1.921, 9.501, 12.851], [3.817, 0.052, 8.929], [3.817, 1.352, 10.872], [5.763, 2.673, 10.866], [5.781, 4.039, 8.929], [3.816, 0.036, 12.845], [3.841, 1.321, 14.863], [5.739, 2.703, 14.867], [5.683, 3.933, 12.846], [3.835, 5.319, 9.043], [3.836, 6.771, 10.876], [5.737, 8.181, 10.861], [5.748, 9.649, 9.049], [3.831, 5.302, 12.714], [3.739, 6.643, 14.835], [5.833, 8.291, 14.869], [5.746, 9.595, 12.728], [0.002, 0.038, 16.808], [7.653, 1.318, 18.83], [1.925, 2.708, 18.823], [1.921, 4.029, 16.796], [0.005, 10.859, 20.834], [0.022, 1.313, 22.79], [1.897, 2.677, 22.796], [1.922, 4.025, 20.845], [0.002, 5.452, 16.836], [0.026, 6.81, 18.834], [1.918, 8.205, 18.85], [1.92, 9.518, 16.854], [7.66, 5.416, 20.806], [7.675, 6.787, 22.788], [1.946, 8.179, 22.769], [1.92, 9.52, 20.789], [3.841, 0.022, 16.835], [3.871, 1.315, 18.831], [5.757, 2.725, 18.848], [5.759, 4.033, 16.855], [3.837, 10.843, 20.807], [3.817, 1.309, 22.79], [5.786, 2.702, 22.77], [5.758, 4.034, 20.789], [3.838, 5.47, 16.805], [3.815, 6.809, 18.832], [5.765, 8.213, 18.847], [5.763, 9.54, 16.82], [3.863, 5.435, 20.836], [3.848, 6.79, 22.787], [5.735, 8.186, 22.771], [5.763, 9.542, 20.82], [0.002, 0.038, 24.764], [7.653, 1.318, 26.787], [1.925, 2.708, 26.779], [1.921, 4.029, 24.752], [0.005, 10.859, 28.79], [0.022, 1.313, 30.746], [1.897, 2.677, 30.752], [1.922, 4.025, 28.801], [0.002, 5.452, 24.793], [0.026, 6.81, 26.79], [1.918, 8.205, 26.806], [1.92, 9.518, 24.811], [7.66, 5.416, 28.762], [7.675, 6.787, 30.744], [1.946, 8.179, 30.725], [1.92, 9.52, 28.745], [3.841, 0.022, 24.792], [3.871, 1.315, 26.787], [5.757, 2.725, 26.805], [5.759, 4.033, 24.811], [3.837, 10.843, 28.763], [3.817, 1.309, 30.747], [5.786, 2.702, 30.727], [5.758, 4.034, 28.745], [3.838, 5.47, 24.761], [3.815, 6.809, 26.789], [5.765, 8.213, 26.804], [5.763, 9.54, 24.777], [3.863, 5.435, 28.793], [3.848, 6.79, 30.744], [5.735, 8.186, 30.727], [5.763, 9.542, 28.777]]}, "superlattice_after_relaxing": {"cell_A": [[7.682, 0.0, 0.0], [0.0, 10.864, 0.0], [0.0, 0.0, 31.75]], "symbols": ["Si", "Si", "Si", "Si", "Ge", "Si", "Si", "Si", "Si", "Si", "Si", "Si", "Sn", "Si", "Si", "Si", "Si", "Si", "Si", "Si", "Si", "Si", "Si", "Si", "Si", "Si", "Si", "Si", "Si", "Sn", "Sn", "Si", "Si", "Si", "Si", "Si", "Ge", "Si", "Si", "Si", "Si", "Si", "Si", "Si", "Sn", "Si", "Si", "Si", "Si", "Si", "Si", "Si", "Si", "Si", "Si", "Si", "Si", "Si", "Si", "Si", "Si", "Sn", "Sn", "Si", "Si", "Ge", "Ge", "Ge", "Si", "Si", "Si", "Ge", "Ge", "Ge", "Si", "Ge", "Ge", "Ge", "Ge", "Si", "Si", "Ge", "Si", "Ge", "Si", "Ge", "Ge", "Si", "Ge", "Ge", "Ge", "Ge", "Ge", "Si", "Ge", "Si", "Si", "Ge", "Ge", "Ge", "Si", "Si", "Si", "Ge", "Ge", "Ge", "Si", "Ge", "Ge", "Ge", "Ge", "Si", "Si", "Ge", "Si", "Ge", "Si", "Ge", "Ge", "Si", "Ge", "Ge", "Ge", "Ge", "Ge", "Si", "Ge", "Si"], "positions_A": [[-0.001, -0.022, 0.984], [0.007, 1.38, 2.86], [1.931, 2.677, 2.88], [1.922, 4.085, 1.001], [0.017, 0.085, 4.859], [7.677, 1.363, 6.914], [1.942, 2.688, 6.912], [2.001, 3.877, 4.869], [-0.004, 5.426, 1.015], [7.681, 6.887, 2.839], [1.941, 8.172, 2.955], [1.934, 9.515, 1.023], [0.019, 5.419, 4.902], [0.119, 6.78, 7.022], [1.85, 8.274, 6.923], [1.915, 9.508, 4.915], [3.839, -0.013, 1.011], [3.824, 1.324, 2.926], [5.743, 2.672, 2.924], [5.752, 4.089, 1.034], [3.812, 0.034, 4.907], [3.841, 1.313, 6.921], [5.736, 2.695, 6.924], [5.679, 3.917, 4.905], [3.837, 5.443, 0.968], [3.832, 6.765, 2.908], [5.731, 8.17, 2.897], [5.744, 9.521, 0.992], [3.822, 5.274, 4.73], [3.735, 6.637, 6.845], [5.835, 8.285, 6.878], [5.749, 9.611, 4.745], [0.013, 0.046, 8.897], [0.016, 1.38, 10.811], [1.917, 2.676, 10.811], [1.914, 4.016, 8.896], [0.014, 0.054, 12.781], [7.682, 1.363, 14.82], [1.951, 2.662, 14.781], [2.006, 3.905, 12.776], [0.022, 5.413, 8.899], [7.682, 6.869, 10.737], [1.937, 8.167, 10.825], [1.925, 9.54, 8.897], [0.018, 5.436, 12.83], [0.124, 6.822, 14.932], [1.86, 8.289, 14.817], [1.922, 9.498, 12.796], [3.819, 0.037, 8.896], [3.819, 1.349, 10.829], [5.762, 2.671, 10.823], [5.777, 4.038, 8.891], [3.818, 0.021, 12.792], [3.845, 1.292, 14.811], [5.735, 2.671, 14.797], [5.681, 3.93, 12.802], [3.833, 5.322, 8.985], [3.836, 6.762, 10.829], [5.739, 8.168, 10.811], [5.748, 9.63, 8.992], [3.83, 5.297, 12.673], [3.736, 6.652, 14.79], [5.828, 8.294, 14.822], [5.746, 9.588, 12.673], [0.018, 0.119, 16.846], [7.663, 1.317, 18.909], [1.907, 2.712, 18.894], [1.912, 3.953, 16.822], [0.007, 10.84, 20.888], [0.026, 1.317, 22.827], [1.897, 2.688, 22.833], [1.924, 4.058, 20.892], [0.035, 5.445, 16.843], [0.032, 6.807, 18.848], [1.917, 8.219, 18.844], [1.914, 9.558, 16.845], [7.657, 5.44, 20.842], [7.674, 6.802, 22.829], [1.953, 8.187, 22.803], [1.929, 9.515, 20.807], [3.821, 0.089, 16.834], [3.864, 1.349, 18.854], [5.781, 2.728, 18.866], [5.795, 3.985, 16.827], [3.842, 10.849, 20.822], [3.817, 1.317, 22.812], [5.789, 2.71, 22.792], [5.762, 4.049, 20.806], [3.836, 5.346, 16.971], [3.817, 6.819, 18.889], [5.772, 8.223, 18.897], [5.765, 9.666, 16.958], [3.871, 5.46, 20.9], [3.851, 6.795, 22.854], [5.731, 8.195, 22.835], [5.76, 9.534, 20.88], [0.003, 0.05, 24.806], [7.652, 1.318, 26.831], [1.923, 2.71, 26.835], [1.921, 4.029, 24.803], [0.005, 10.869, 28.839], [0.021, 1.318, 30.796], [1.887, 2.711, 30.839], [1.916, 4.027, 28.857], [0.003, 5.459, 24.833], [0.027, 6.824, 26.829], [1.92, 8.22, 26.852], [1.922, 9.53, 24.848], [7.657, 5.425, 28.794], [7.67, 6.76, 30.8], [1.942, 8.173, 30.788], [1.919, 9.522, 28.804], [3.84, 0.037, 24.825], [3.87, 1.316, 26.83], [5.758, 2.726, 26.848], [5.761, 4.034, 24.849], [3.835, 10.858, 28.818], [3.815, 1.339, 30.798], [5.793, 2.736, 30.797], [5.76, 4.035, 28.787], [3.838, 5.47, 24.818], [3.813, 6.817, 26.839], [5.762, 8.226, 26.856], [5.762, 9.555, 24.83], [3.862, 5.436, 28.835], [3.847, 6.774, 30.794], [5.734, 8.185, 30.782], [5.761, 9.549, 28.834]]}, "run_times": ["r²SCAN+rVV10 relaxation of a strained layer in VASP, 2 runs (32 atoms): 1,117 to 2,989 s each on 16 vCPUs (Intel Xeon).", "r²SCAN and HSE06 levels of a strained layer in VASP, 2 runs (32 atoms): 707 to 1,769 s each on 16 vCPUs (AMD EPYC).", "r²SCAN levels of a strained layer, without and with spin–orbit coupling, in VASP, 2 runs (32 atoms): 285 to 502 s each on 16 vCPUs (AMD EPYC, Intel Xeon).", "r²SCAN relaxation of the superlattice in VASP (128 atoms): 712 s on 60 vCPUs (AMD EPYC)."]}